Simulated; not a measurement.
{"formula": "YGaO3", "space_group": "Pnma", "property": "point defect", "of": {"defect": "N on O's site", "site": ["O", "8d", 0.197, 0.5543, 0.6952]}, "method": {"name": "r²SCAN supercell at one k-point, searched from several starting structures in PBEsol, relaxed in VASP, given its energies by single points in our DFT code, corrected for its size, and set against HSE06's band edges", "program": "VASP 6.6.1 for the supercells' structures, with our DFT code for their energies, our DFT code for the band edges and the permittivity, and pydefect 0.10.1 for the correction", "known_error": "Twenty-four acceptors' levels were 0.26 eV from measured ones on average, and mostly too deep; formation energies were 0.5 eV off for Schottky and Frenkel pairs, nearly all in halides, and a like calculation of neutral oxygen vacancies was 0.8 eV off. All those tests but the oxygen vacancies' had VASP's energies for the supercells, and not our DFT code's. The cells weren't relaxed again in our DFT code, which would usually change the energies only slightly. A capture's relaxation and emission peak are more sensitive to that."}, "notes": ["The remaining notes are on the crystal's structure and ground state.", "The gap in r²SCAN is typically 20 to 30% too narrow, by our tests."], "caution": "Some of these results are doubtful; see the notes after them.", "structure": {"cell": {"a": 5.536, "b": 7.545, "c": 5.256}, "sites": [["Y", "4c", 0.0671, 0.25, 0.4821], ["Ga", "4a", 0, 0, 0], ["O", "4c", 0.4651, 0.25, 0.6057], ["O", "8d", 0.197, 0.5543, 0.6952]], "relaxed_in": "r²SCAN", "starting_structure": "a calculated one from the Materials Cloud three-dimensional crystals database, as copied in the data set Massive Atomic Diversity"}, "values": {"host_band_gap_eV": 5.82, "stable_charges": null, "transition_levels": [{"charges": "+3/+2", "above_valence_band_eV": null, "below_conduction_band_eV": null}, {"charges": "+2/+1", "above_valence_band_eV": null, "below_conduction_band_eV": null}, {"charges": "+1/0", "above_valence_band_eV": null, "below_conduction_band_eV": null}, {"charges": "0/-1", "above_valence_band_eV": 2.37, "below_conduction_band_eV": 3.45}], "formation_energy_with_fermi_level_at_valence_band_top_eV": {"+3": null, "+2": -0.26, "+1": null, "0": 2.9, "-1": 5.27}, "formation_energy_with_fermi_level_in_mid_gap_eV": 2.36, "growth_for_these_energies": {"favours_the_defect": "most", "chemical_potentials_from_elements_at_0_K_eV": {"N": -1.03, "O": -3.46}, "in_equilibrium_with": ["the phases into which the crystal would decompose, in its place", "N₂ gas at 1000 K and 1 bar", "solid Y₂O₃ from the Materials Project", "solid GaN from the Materials Project"]}, "unpaired_electrons": {"+3": null, "+2": 1, "+1": null, "0": 1, "-1": 0}, "capture_of_a_carrier": {"charge_before": 0, "captures": "electron", "zero_phonon_line_eV": 3.45, "relaxation_energy_eV": null, "mean_phonon_energy_meV": null, "huang_rhys_factor": null, "classical_barrier_to_nonradiative_capture_eV": null, "emission_peak_if_radiative_eV": null, "emission_width_at_300_K_eV": null}}, "ground_state": {"method": "r²SCAN", "program": "our DFT code", "energy_above_hull_meV_per_atom": 31, "magnetic_order": "none"}, "notes_on_the_results": {"notes": ["Charges from +3 to −1 were calculated, in a supercell of 80 atoms whose images lie 10.5 Å apart. There, at one mean-value k-point, away from Γ, VASP relaxed 17 defect structures with PBEsol, and then, with r²SCAN, the best at each charge that the defect held. A relaxation stops, often at its first step in the second functional, once it is predicted to gain under 4 meV more in the first or 8 meV in the second, and that gain is counted. One that runs out of steps may have up to 50 meV left. The size correction (after Kumagai and Oba) uses a static permittivity of 17.5 to 19.9 by axis. Of two sites it is on the one that is lowest at a charge of −1, by 0.10 eV in PBEsol. Its other charges were started only there, and on another site its levels may differ.", "Aligned by the mean electrostatic potential, HSE06's valence-band top lies 0.78 eV below r²SCAN's, and its conduction-band bottom 0.24 eV above r²SCAN's, whose gap is 4.80 eV with the supercell's settings. Unless it is said below, a deep level stays put while those edges move, so its depth changes by that edge's shift.", "The formation energies and levels are from single points in our DFT code with r²SCAN, at the same k-point, on the structures that VASP relaxed: the perfect cell's and the defect's at charges of +3, +2, +1, 0 and −1. The elements' energies are our DFT code's too, as the chemical potentials are. The structures, the spins, the orbitals that decide which states count and the relaxation that follows a capture are VASP's. So are r²SCAN's own gap and band edges above.", "At a charge of −1, it has 2 Ga at 1.94 Å and 3 Y at 2.24 to 2.55 Å, where O had 2 Ga at 1.98 to 2.01 Å and 3 Y at 2.28 to 2.65 Å. At a charge of 0, with one unpaired electron and 66% of the atoms' spin on one N, it has 2 Ga at 2.00 Å and 3 Y at 2.37 to 2.63 Å, where O had 2 Ga at 1.98 to 2.01 Å and 3 Y at 2.28 to 2.65 Å. At a charge of +2, with one unpaired electron and 56% of the atoms' spin on one N, it has 1 O at 1.43 Å and 2 Y at 2.29 to 2.37 Å, where O had 2 Ga at 1.98 to 2.01 Å and 3 Y at 2.28 to 2.65 Å (of which 1 Y is now 3.39 Å away and 2 Ga are now 2.25 to 2.36 Å away), and lies 0.7 Å off the site, and one O atom has moved 0.8 Å towards the defect's site. At a charge of +3, it has 2 O at 1.48 Å and 2 Y at 2.25 to 2.31 Å, where O had 2 Ga at 1.98 to 2.01 Å and 3 Y at 2.28 to 2.65 Å (of which 1 Y is now 4.04 Å away and 2 Ga are now 2.50 to 3.11 Å away), and lies 1.5 Å off the site.", "These energies put the crystal 31 meV per atom above its competing phases of other formulas, so it is taken as level with them, which narrows the chemical potentials' range or fixes them.", "At a charge of 0 the defect can capture an electron from the conduction-band bottom, which frees 3.45 eV. The energy that the atoms then give to phonons is too sensitive to the small forces that were left on the initial structure, so it isn't given, and nor is what follows from it. Any error in HSE06's gap passes into these energies.", "The closed shell at a charge of +1 came out unstable beside a stable open one, from whose structure it wasn't started. So a lower form or spin of it may have been missed, and its energy and levels aren't settled.", "N₂ and O₂ are taken as no richer than at 1000 K and 1 bar, and all else is at 0 K. With the Fermi level near enough to the valence-band top, or less than 0.55 eV below the conduction-band bottom, its energy is below zero, so it would form until it had pushed the Fermi level back.", "Its structure at a charge of +1 isn't described here, and may differ by bonds that are broken or made. No charge more positive than +3 was calculated, though it may reach one, so a level may be missing, and the formation energy too high. Only the nearest neighbours are listed, so longer bonds may be left out. HSE06 often makes so wide a gap too narrow, by a few tenths of an eV or, in the widest, by over 2 eV, so levels may lie further from one edge or both than is given, and one just inside the true gap may be missed. The edges' error also passes into the formation energies of charged states, and of those with a shallow or localised carrier.", "With two or more holes, this defect may have a lower structure than the search found, since the atoms around it can then bond or move in more ways than were tried. So the values that this is likeliest to change aren't given, and the others are for the structures that were found."]}, "run_times": {"this_property": ["Our DFT code, r²SCAN single point, 7 runs: from 10 s (20 atoms, 54 k-points) to 54 s (80 atoms, 1 k-point, spin-polarised) on 4 vCPUs, summing to 2.9 min.", "Our DFT code, HSE06 single point with band energies (20 atoms, 24 k-points, bands at 2 k-points): 43 s on 16 vCPUs (AMD EPYC).", "Our DFT code, r²SCAN single point with band energies (20 atoms, 96 k-points, bands at 4 k-points): 16 s on 4 vCPUs (AMD EPYC).", "Our DFT code, r²SCAN DFPT Γ-point phonons, permittivity and Born charges with their ground state (20 atoms, 54 k-points, further k-points of its own for the field's response): 30 s on 16 vCPUs (AMD EPYC).", "pydefect, finite-size charge corrections, 20 runs: 2 to 3 s each on 4 vCPUs (AMD EPYC), summing to 53 s.", "Its runs, timed or not, include those on the perfect crystal, and any on an element, but not those behind its hull of competing phases."]}}